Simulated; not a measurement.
{"formula": "K2CaThF8", "space_group": "I-4m2", "property": "effective masses", "method": {"name": "r²SCAN without spin–orbit coupling or phonons, as the bare bands' conductivity masses, averaged over each edge's carriers at 300 K", "program": "The DFT code and BoltzTraP2 26.3.1"}, "notes": ["A carrier's mass is the harmonic mean over directions.", "The distance to the next band is the least at one k-point, among the states within 0.1 eV of the edge.", "A density-of-states mass gives the effective density of states at 300 K, and can lie under the conductivity mass where a band isn't parabolic.", "In reality an actinide's 5f bands are much changed by spin–orbit coupling and by correlation, which are left out, so the figures for any edge that is made of them are only a rough guide.", "The remaining notes are on the crystal's structure and ground state.", "The gap of a halide in r²SCAN is typically 25 to 35% too narrow, by our tests."], "caution": "Some of these results are doubtful; see the notes after them.", "values": {"electron_mass_mₑ": 9.4, "electron_masses_by_direction_mₑ": {"in the ab plane": 8.3, "along c": 13}, "electron_density_of_states_mass_mₑ": 4.6, "effective_density_of_conduction_states_at_300_K_per_cm3": 2.4e+20, "conduction_bottom_at": "Γ", "distance_to_the_next_conduction_band_eV": 0.01, "hole_mass_mₑ": 5.6, "hole_masses_by_direction_mₑ": {"in the ab plane": 8.5, "along c": 3.4}, "hole_density_of_states_mass_mₑ": 5.0, "effective_density_of_valence_states_at_300_K_per_cm3": 2.8e+20, "valence_top_at": "Γ", "distance_to_the_next_valence_band_eV": 0.02}, "structure": {"cell": {"a": 5.875, "c": 11.13}, "sites": [["K", "2a", 0, 0, 0], ["K", "2c", 0, 0.5, 0.25], ["Ca", "2b", 0, 0, 0.5], ["Th", "2d", 0, 0.5, 0.75], ["F", "16j", 0.214, 0.2562, 0.6272]], "relaxed_in": "r²SCAN", "starting_structure": "a calculated one from the Alexandria database"}, "ground_state": {"method": "r²SCAN", "program": "dft", "energy_above_hull_meV_per_atom": 35, "magnetic_order": "none"}, "notes_on_the_results": {"on_the_method": {"known_error": "We have no test on bands as narrow as its electrons' and holes', whose masses depend strongly on the functional, and whose real carriers often hop as small polarons."}}, "run_times": {"this_property": ["r²SCAN single point with band energies, 3 runs (12 atoms, 75 k-points): from 16 s (bands at 30 k-points) to 26 s (bands at 83 k-points) on 4 vCPUs (Intel Xeon), summing to 62 s.", "r²SCAN single point with band energies, 2 runs (12 atoms, 75 k-points, bands at 320 k-points): 38 to 39 s each on 16 vCPUs (Intel Xeon).", "BoltzTraP2, band interpolation and Boltzmann transport (12 atoms, 14 bands, 108 irreducible k-points): 9 s on 4 vCPUs (AMD EPYC).", "Together these used 25 vCPU-minutes."]}}